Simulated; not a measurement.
{"series": "Ir on Si's site in different crystals, at a charge of +1, as a scatterer of heat", "what_changes": "the host, in order of its own conductivity", "about": "These values are gathered from the members' own records, and the series may have further members that aren't given here. A pair of members is compared in the methods that have both. The methods disagree on it if two put it in opposite orders, each by more than any stated margin, and it's otherwise too close to tell if one is within that margin. Signs are counted likewise. A percentage is null where the mean size is within the margin. Agreement between methods doesn't show that they're right.", "quantities": [{"quantity": "the thermal resistivity that 1e20 defects per cm³ add at 300 K, in m K/kW", "methods_and_checks": ["Each value is from VASP's force constants in that method, our T-matrix for one defect, and phono3py's Boltzmann equation, with our own sum over the three lowest branches. HSE06 and PBEsol take part of their force constants from r²SCAN, so the three aren't independent. Scattering by free carriers is left out, and for dopants that give them the measured added resistivity is typically four times r²SCAN's. For other impurities r²SCAN's is typically off by a factor of 1.6, either way. Both missed our pass mark of 1.5. Defects nearly always lower the conductivity, so the tally of signs says little here."], "members": [{"member": "ordered SiGe", "r²SCAN": 16.6, "HSE06": 15.4, "PBEsol": 17.4}, {"member": "Si", "r²SCAN": 12.1, "HSE06": 11.8, "PBEsol": 13.8}, {"member": "β-Si3N4", "note": "Our conductivity of pure β-Si3N4 is 1.5 to 2 times the measured one.", "r²SCAN": 12.3, "HSE06": 12.3, "PBEsol": 13.9}, {"member": "4H-SiC", "note": "It's rough in PBEsol, for a reason that its own record gives. It's at 2b (0.3333, 0.6667, 0.25).", "r²SCAN": 5.28, "HSE06": 5.17, "PBEsol": 5.59}, {"member": "3C-SiC", "r²SCAN": 4.32, "HSE06": 4.25, "PBEsol": 4.6}], "agreement": {"all methods": {"on_each_member's_sign": {"agree": 5, "disagree": 0}, "on_each_pair's_order": {"agree": 10, "disagree": 0}}, "HSE06 against r²SCAN": {"on_each_member's_sign": {"agree": 5, "disagree": 0}, "on_each_pair's_order": {"agree": 10, "disagree": 0}, "mean_difference": -0.336, "mean_absolute_difference_as_percent_of_the_mean_size": 3.3, "mean_absolute_difference_in_changes_between_members_as_percent_of_their_mean_size": 8.3}, "PBEsol against r²SCAN": {"on_each_member's_sign": {"agree": 5, "disagree": 0}, "on_each_pair's_order": {"agree": 10, "disagree": 0}, "mean_difference": 0.938, "mean_absolute_difference_as_percent_of_the_mean_size": 9.3, "mean_absolute_difference_in_changes_between_members_as_percent_of_their_mean_size": 13.1}}}, {"quantity": "the fall in the conductivity, as a mean over directions, at 300 K with 1e20 defects per cm³, in per cent", "methods_and_checks": ["Each value is from VASP's force constants in that method, our T-matrix for one defect, and phono3py's Boltzmann equation, with our own sum over the three lowest branches. HSE06 and PBEsol take part of their force constants from r²SCAN, so the three aren't independent. Scattering by free carriers is left out, and for dopants that give them the measured added resistivity is typically four times r²SCAN's. For other impurities r²SCAN's is typically off by a factor of 1.6, either way. Both missed our pass mark of 1.5. Defects nearly always lower the conductivity, so the tally of signs says little here."], "members": [{"member": "ordered SiGe", "r²SCAN": 67.9, "HSE06": 67.2, "PBEsol": 65.1}, {"member": "Si", "r²SCAN": 65.9, "HSE06": 66.4, "PBEsol": 63.8}, {"member": "β-Si3N4", "note": "Our conductivity of pure β-Si3N4 is 1.5 to 2 times the measured one.", "r²SCAN": 71.9, "HSE06": 71.8, "PBEsol": 69.6}, {"member": "4H-SiC", "note": "It's rough in PBEsol, for a reason that its own record gives. It's at 2b (0.3333, 0.6667, 0.25).", "r²SCAN": 68.5, "HSE06": 70.1, "PBEsol": 69.9}, {"member": "3C-SiC", "r²SCAN": 67.3, "HSE06": 68.7, "PBEsol": 68.0}], "agreement": {"margin": 1.0, "all methods": {"on_each_member's_sign": {"agree": 5, "disagree": 0}, "on_each_pair's_order": {"agree": 6, "disagree": 0, "too_close_to_tell": 4}}, "HSE06 against r²SCAN": {"on_each_member's_sign": {"agree": 5, "disagree": 0}, "on_each_pair's_order": {"agree": 7, "disagree": 0, "too_close_to_tell": 3}, "mean_difference": 0.54, "mean_absolute_difference_as_percent_of_the_mean_size": 1.3, "mean_absolute_difference_in_changes_between_members_as_percent_of_their_mean_size": 46.2}, "PBEsol against r²SCAN": {"on_each_member's_sign": {"agree": 5, "disagree": 0}, "on_each_pair's_order": {"agree": 7, "disagree": 0, "too_close_to_tell": 3}, "mean_difference": -1.02, "mean_absolute_difference_as_percent_of_the_mean_size": 2.7, "mean_absolute_difference_in_changes_between_members_as_percent_of_their_mean_size": 86.4}}}, {"quantity": "the guest's mean stiffness against being moved alone, as a change in per cent from that of the atom that it replaces", "methods_and_checks": ["Each value is from VASP's force constants in that method, our T-matrix for one defect, and phono3py's Boltzmann equation, with our own sum over the three lowest branches. HSE06 and PBEsol take part of their force constants from r²SCAN, so the three aren't independent. Scattering by free carriers is left out, and for dopants that give them the measured added resistivity is typically four times r²SCAN's. For other impurities r²SCAN's is typically off by a factor of 1.6, either way. Both missed our pass mark of 1.5."], "members": [{"member": "ordered SiGe", "r²SCAN": 31.0, "HSE06": 25.0, "PBEsol": 36.0}, {"member": "Si", "r²SCAN": 32.0, "HSE06": 26.0, "PBEsol": 37.0}, {"member": "β-Si3N4", "note": "Our conductivity of pure β-Si3N4 is 1.5 to 2 times the measured one.", "r²SCAN": 1.0, "HSE06": 7.0, "PBEsol": 6.0}, {"member": "4H-SiC", "note": "It's rough in PBEsol, for a reason that its own record gives. It's at 2b (0.3333, 0.6667, 0.25).", "r²SCAN": -11.0, "HSE06": -9.0, "PBEsol": -9.0}, {"member": "3C-SiC", "r²SCAN": -12.0, "HSE06": -10.0, "PBEsol": -10.0}], "agreement": {"margin": 2.0, "all methods": {"on_each_member's_sign": {"agree": 4, "disagree": 0, "too_close_to_tell": 1}, "on_each_pair's_order": {"agree": 8, "disagree": 0, "too_close_to_tell": 2}}, "HSE06 against r²SCAN": {"on_each_member's_sign": {"agree": 4, "disagree": 0, "too_close_to_tell": 1}, "on_each_pair's_order": {"agree": 8, "disagree": 0, "too_close_to_tell": 2}, "mean_difference": -0.4, "mean_absolute_difference_as_percent_of_the_mean_size": 25.3, "mean_absolute_difference_in_changes_between_members_as_percent_of_their_mean_size": 24.6}, "PBEsol against r²SCAN": {"on_each_member's_sign": {"agree": 4, "disagree": 0, "too_close_to_tell": 1}, "on_each_pair's_order": {"agree": 8, "disagree": 0, "too_close_to_tell": 2}, "mean_difference": 3.8, "mean_absolute_difference_as_percent_of_the_mean_size": 21.8, "mean_absolute_difference_in_changes_between_members_as_percent_of_their_mean_size": 6.9}}}]}